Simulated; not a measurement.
{"molecule": "IrBr(CO)3", "what": "How bromotricarbonyliridium ionises, takes up an electron and breaks into ions, in the gas", "formula": "C3BrIrO3", "ligands": {"CO": "carbonyl"}, "about": "Each species is calculated as one molecule in vacuum, in its lowest form found. Molecules are chosen to fill series, and some have never been made.", "series": ["The ions of MBr(CO)3, in the gas", "The ions of Ir(CO)3X, in the gas", "The ions of IrBr(CO)ₙ, in the gas", "Ions by the loss of Br from MBr(CO)3, in the gas", "Ions by the loss of X from Ir(CO)3X, in the gas", "Ions by the loss of Br from IrBr(CO)ₙ, in the gas", "Ions by the loss of CO from MBr(CO)3, in the gas", "Ions by the loss of CO from Ir(CO)3X, in the gas", "Ions by the loss of CO from IrBr(CO)ₙ, in the gas"], "method": {"program": "PySCF 2.15.1, with density fitting. Our own code converges most of its orbitals, by direct minimisation, moves the atoms, and does some of its sums in a faster order.", "structures": "Relaxed in ωB97X-D3(BJ) and def2-TZVP (def2-SVP on C and H past 12 atoms), with core potentials beyond Kr, and with diffuse s and p functions for an anion. Differences of its forces gave the harmonic vibrations. Hirshfeld's charges and spins rest on spherical, spin-restricted Hartree–Fock atoms in their ground configurations, with fractional fillings.", "search": "A neutral's shapes, conformers and spins were searched with the learned potential OrbMol-v2, and then with DFT. Each ion was relaxed in its likely spins, first in def2-SVP, from the neutral's structure, from forms that the potential proposed and, with up to 8 atoms, from stretched and bent ones. It's the lowest form that any start reached, even if its bonds changed. Other isomers weren't searched for, and may lie lower.", "energies": "Differences of single points on those structures, with all electrons and scalar relativity (X2C), in x2c-TZVPPall with diffuse s, p and d functions (on H, x2c-TZVPall with a diffuse s). Each electronic state is the lowest found in ωB97X-D3(BJ), and the other methods start from it. Open shells are unrestricted, and so is a singlet where that was found to lower it. The main method is ωB97M-V, whose VV10 term is added after convergence, and B2GP-PLYP is a double hybrid. Each species has the spin that is lowest in ωB97M-V, unless all three other functionals put another lower. PBE0, and r²SCAN more so, tend to spread a hole or an extra electron too widely, which makes such ions too stable. An anion counts only if it holds its electron, in ωB97M-V and at its own structure, since the energy of one that doesn't depends on the basis.", "CCSD(T)": "On BHandHLYP's determinant of the same state, in x2c-QZVPPall with diffuse s to f functions (on H, x2c-TZVPPall with diffuse s and p). The empty orbitals are cut to the natural ones with fillings over about 10⁻⁴, and MP2 adds the rest. The valence is correlated, with the outer core of groups 1 to 12 and the filled d shell of groups 13 and 14. It isn't extrapolated to a complete basis.", "shared_terms": "Every method's value includes the same spin–orbit shift, from two-component X2C with Boettger's screening, in a split-valence basis, with 30% exact and 70% non-collinear Slater exchange, whose spin part is scaled where a transition metal's spin would otherwise change. In tests that scaling itself lowered a state by up to 0.14 eV (2% of an ionisation energy), and which states had it isn't recorded. The shift can also miss much of a degenerate level's lowering, which matters most in small radicals of heavy metals. Adiabatic values and thresholds are for 0 K, with the same unscaled zero-point energies. Vertical ones have none. An affinity is positive where the anion lies below the neutral.", "neutrals_whose_search_was_refined_in_PBE0-D3(BJ)_in_dft": ["Ir(CO)3", "CO"]}, "checks_against_measurements": ["On 24 measured vertical ionisation energies of transition metals' compounds (d⁰ and d¹⁰ halides and oxides, metallocenes and two carbonyls), ωB97M-V is off by a mean of 0.22 eV (2.3%), which passes the limit of 5% that was set beforehand, as do its trends. It had no case like this one, so this counts as unchecked.", "On 23 measured adiabatic ionisation energies of transition metals' compounds (small oxides, carbonyls, Cp compounds and three monofluorides), ωB97M-V is off by a mean of 0.22 eV (2.9%), which passes the limit of 5% that was set beforehand, as do its trends. It had no case like this one, so this counts as unchecked.", "On 36 measured adiabatic electron affinities of transition metals' compounds (mostly oxides and carbonyls, with only two halides), ωB97M-V is off by a mean of 0.20 eV (9.8%), which passes the limit of 12% that was set beforehand, as do its trends. It had no case like this one, so this counts as unchecked.", "On 14 measured vertical detachment energies (two thirds of them of metal halides' closed-shell anions), ωB97M-V is off by a mean of 0.13 eV (2.7%), but that is too few to judge. It gave no value for 1 more. Its mean signed error is -2.0%, and its largest is 0.22 eV. Its differences between related molecules are 17% off, and 5 of the 5 that are clearly not zero have the right sign. The other methods' mean errors are PBE0-D3(BJ) 11.1% on 14, r²SCAN-D4 15.0% on 14, B2GP-PLYP-D3(BJ) 5.4% on 14, CCSD(T) 1.2% on 14.", "On 16 measured thresholds of dissociative ionisation (of halomethanes, three hydrides and three carbonyls), ωB97M-V is off by a mean of 0.25 eV (2.1%), which passes the limit of 3% that was set beforehand, as do its trends. It had no case like this one, so this counts as unchecked.", "Vertical affinities and the other thresholds have no check of their own."], "check_of_the_search": "120 of these molecules, of up to 25 atoms, were drawn at random and calculated again from other starts, with twice the search. Of 63 main-group ones, 59 kept their ionisation energies and adiabatic affinity within 0.05 eV (about 0.5% of an ionisation energy), and in 1 a value changed by over 0.2 eV or only one search found the ion. Of 57 with a transition metal, 54 kept their ionisation energies and adiabatic affinity within 0.05 eV (about 0.5% of an ionisation energy), and in none a value changed by over 0.2 eV or only one search found the ion.", "check_in_a_second_code": "Psi4 1.11 repeated ωB97M-V's single points for 56 small molecules drawn at random, from its own first guess and with no search for the electronic state. Of 99 adiabatic ionisation energies and affinities, 88 agree within 0.02 eV (about 0.2% of an ionisation energy, or 1% of an affinity), and 9 differ by over 0.1 eV. In 8 of those Psi4's total energies are the higher, as they would be if it stopped in a higher state. The median difference is 0.3 meV. ", "ionisation": {"vertical_ionisation_energy": {"eV": {"ωB97M-V": 8.99, "PBE0-D3(BJ)": 9.07, "r²SCAN-D4": 9.01, "B2GP-PLYP-D3(BJ)": 9.26, "CCSD(T)": 9.16}, "agreement": "They agree on its sign, and span 0.27 eV (3% of ωB97M-V's).", "of_which_eV": {"spin–orbit": -0.25}}, "adiabatic_ionisation_energy": {"eV": {"ωB97M-V": 8.81, "PBE0-D3(BJ)": 8.91, "r²SCAN-D4": 8.95, "B2GP-PLYP-D3(BJ)": 9.14, "CCSD(T)": 8.98}, "agreement": "They agree on its sign, and span 0.33 eV (4% of ωB97M-V's).", "of_which_eV": {"zero-point": 0.0, "spin–orbit": -0.1}}, "the_ion's_relaxation_from_the_neutral's_structure_in_ωB97M-V_eV": -0.32, "the_orbital_that_is_emptied_in_ωB97M-V": {"percent_on": {"Ir 5d": 80, "Ir 6s": 17}, "rms_radius_Å": 1.2, "without_that_electron_it_is_a": "doublet"}}, "attachment": {"vertical_electron_affinity": {"eV": {"ωB97M-V": 1.33, "PBE0-D3(BJ)": 1.48, "r²SCAN-D4": 1.53, "B2GP-PLYP-D3(BJ)": 1.3, "CCSD(T)": 1.25}, "agreement": "They agree on its sign, and span 0.28 eV (21% of ωB97M-V's).", "of_which_eV": {"spin–orbit": 0.01}}, "adiabatic_electron_affinity": {"eV": {"ωB97M-V": 1.58, "PBE0-D3(BJ)": 1.77, "r²SCAN-D4": 1.9, "B2GP-PLYP-D3(BJ)": 1.66, "CCSD(T)": 1.57}, "agreement": "They agree on its sign, and span 0.33 eV (21% of ωB97M-V's).", "of_which_eV": {"zero-point": 0.04, "spin–orbit": 0.03}}, "anion's_vertical_detachment_energy": {"eV": {"ωB97M-V": 2.03, "PBE0-D3(BJ)": 2.15, "r²SCAN-D4": 2.19, "B2GP-PLYP-D3(BJ)": 2.03, "CCSD(T)": 1.97}, "agreement": "They agree on its sign, and span 0.22 eV (11% of ωB97M-V's).", "of_which_eV": {"spin–orbit": 0.01}}, "the_ion's_relaxation_from_the_neutral's_structure_in_ωB97M-V_eV": -0.19, "the_extra_electron's_orbital_in_the_relaxed_anion_in_ωB97M-V": {"percent_on": {"C 2p": 47, "O 2p": 19, "Ir 5d": 13, "Br 4p": 6, "C 2s": 5, "beyond the free atoms' filled and partly filled shells": 10}, "rms_radius_Å": 2.3, "without_that_electron_it_is_a": "singlet"}}, "breaking": {"a_threshold_is": "The least energy that an electron has to bring, for two parts at rest in their lowest forms. An ion can appear later than that, since no barrier or rate of breaking is calculated, and attachment happens only at the molecule's resonances, which aren't calculated either. A negative threshold means that the step gives out energy. To break a bond into neutrals or an ion pair, an electron usually has to excite the molecule first, which can take several eV more than the energy given. Only the breaks that are listed were calculated, and another, such as one within a ligand or the loss of H2 or HX, may need less.", "breaks": [{"parts": [{"species": "Ir(CO)3", "name": "tricarbonyliridium", "spins": {"Ir(CO)3": "doublet", "Ir(CO)3⁺": "singlet", "Ir(CO)3⁻": "singlet"}, "in_ωB97M-V_eV": {"adiabatic ionisation energy": 7.53, "adiabatic electron affinity": 2.43}}, {"species": "Br", "name": "bromine atom", "spins": {"Br": "doublet", "Br⁺": "triplet", "Br⁻": "singlet"}, "in_ωB97M-V_eV": {"adiabatic ionisation energy": 11.71, "adiabatic electron affinity": 3.23}}], "thresholds": [{"bond dissociation energy at 0 K": "IrBr(CO)3 → Ir(CO)3 + Br", "eV": {"ωB97M-V": 3.49, "PBE0-D3(BJ)": 3.47, "r²SCAN-D4": 3.45, "B2GP-PLYP-D3(BJ)": 3.54, "CCSD(T)": 3.54}, "agreement": "They agree on its sign, and span 0.09 eV (3% of ωB97M-V's).", "of_which_eV": {"zero-point": -0.07, "spin–orbit": -0.15}}, {"dissociative ionisation": "e⁻ + IrBr(CO)3 → Ir(CO)3⁺ + Br + 2 e⁻", "eV": {"ωB97M-V": 11.02, "PBE0-D3(BJ)": 11.24, "r²SCAN-D4": 11.41, "B2GP-PLYP-D3(BJ)": 11.29, "CCSD(T)": 11.14}, "agreement": "They agree on its sign, and span 0.39 eV (4% of ωB97M-V's).", "of_which_eV": {"zero-point": -0.03, "spin–orbit": -0.15}, "dissociation_energy_of_IrBr(CO)3⁺_into_these_in_ωB97M-V_eV": 2.21}, {"dissociative ionisation": "e⁻ + IrBr(CO)3 → Ir(CO)3 + Br⁺ + 2 e⁻", "eV": {"ωB97M-V": 15.2, "PBE0-D3(BJ)": 15.22, "r²SCAN-D4": 15.27, "B2GP-PLYP-D3(BJ)": 15.21, "CCSD(T)": 15.21}, "agreement": "They agree on its sign, and span 0.07 eV (0% of ωB97M-V's).", "of_which_eV": {"zero-point": -0.07, "spin–orbit": -0.2}, "dissociation_energy_of_IrBr(CO)3⁺_into_these_in_ωB97M-V_eV": 6.38}, {"dissociative attachment": "e⁻ + IrBr(CO)3 → Ir(CO)3⁻ + Br", "eV": {"ωB97M-V": 1.05, "PBE0-D3(BJ)": 0.89, "r²SCAN-D4": 0.74, "B2GP-PLYP-D3(BJ)": 0.76, "CCSD(T)": 0.93}, "agreement": "They agree on its sign, and span 0.31 eV (30% of ωB97M-V's).", "of_which_eV": {"zero-point": -0.09, "spin–orbit": -0.16}, "dissociation_energy_of_IrBr(CO)3⁻_into_these_in_ωB97M-V_eV": 2.63}, {"dissociative attachment": "e⁻ + IrBr(CO)3 → Ir(CO)3 + Br⁻", "eV": {"ωB97M-V": 0.25, "PBE0-D3(BJ)": 0.21, "r²SCAN-D4": 0.13, "B2GP-PLYP-D3(BJ)": 0.31, "CCSD(T)": 0.28}, "agreement": "They agree on its sign, and span 0.18 eV (72% of ωB97M-V's).", "of_which_eV": {"zero-point": -0.07, "spin–orbit": 0.0}, "dissociation_energy_of_IrBr(CO)3⁻_into_these_in_ωB97M-V_eV": 1.84}, {"ion pair": "e⁻ + IrBr(CO)3 → Ir(CO)3⁺ + Br⁻ + e⁻", "eV": {"ωB97M-V": 7.79, "PBE0-D3(BJ)": 7.98, "r²SCAN-D4": 8.08, "B2GP-PLYP-D3(BJ)": 8.06, "CCSD(T)": 7.88}, "agreement": "They agree on its sign, and span 0.29 eV (4% of ωB97M-V's).", "of_which_eV": {"zero-point": -0.03, "spin–orbit": 0.01}}]}, {"parts": [{"species": "IrBr(CO)2", "name": "bromodicarbonyliridium", "spins": {"IrBr(CO)2": "singlet", "IrBr(CO)2⁺": "doublet", "IrBr(CO)2⁻": "doublet"}, "in_ωB97M-V_eV": {"adiabatic ionisation energy": 9.14, "adiabatic electron affinity": 2.1}}, {"species": "CO", "name": "carbon monoxide", "spins": {"CO": "singlet", "CO⁺": "doublet"}, "in_ωB97M-V_eV": {"adiabatic ionisation energy": 14.21}, "notes": ["No form of CO⁻ was found that holds its electron and lies less than 1 eV above CO, in ωB97X-D3(BJ) and without zero-point energy."]}], "thresholds": [{"bond dissociation energy at 0 K": "IrBr(CO)3 → IrBr(CO)2 + CO", "eV": {"ωB97M-V": 1.52, "PBE0-D3(BJ)": 1.62, "r²SCAN-D4": 1.61, "B2GP-PLYP-D3(BJ)": 1.57, "CCSD(T)": 1.45}, "agreement": "They agree on its sign, and span 0.17 eV (11% of ωB97M-V's).", "of_which_eV": {"zero-point": -0.09, "spin–orbit": -0.02}}, {"dissociative ionisation": "e⁻ + IrBr(CO)3 → IrBr(CO)2⁺ + CO + 2 e⁻", "eV": {"ωB97M-V": 10.65, "PBE0-D3(BJ)": 10.86, "r²SCAN-D4": 10.87, "B2GP-PLYP-D3(BJ)": 11.05, "CCSD(T)": 10.81}, "agreement": "They agree on its sign, and span 0.40 eV (4% of ωB97M-V's).", "of_which_eV": {"zero-point": -0.1, "spin–orbit": -0.11}, "dissociation_energy_of_IrBr(CO)3⁺_into_these_in_ωB97M-V_eV": 1.84}, {"dissociative ionisation": "e⁻ + IrBr(CO)3 → IrBr(CO)2 + CO⁺ + 2 e⁻", "eV": {"ωB97M-V": 15.73, "PBE0-D3(BJ)": 15.6, "r²SCAN-D4": 15.44, "B2GP-PLYP-D3(BJ)": 15.59, "CCSD(T)": 15.45}, "agreement": "They agree on its sign, and span 0.29 eV (2% of ωB97M-V's).", "of_which_eV": {"zero-point": -0.08, "spin–orbit": -0.02}, "dissociation_energy_of_IrBr(CO)3⁺_into_these_in_ωB97M-V_eV": 6.92}, {"dissociative attachment": "e⁻ + IrBr(CO)3 → IrBr(CO)2⁻ + CO", "eV": {"ωB97M-V": -0.59, "PBE0-D3(BJ)": -0.52, "r²SCAN-D4": -0.6, "B2GP-PLYP-D3(BJ)": -0.65, "CCSD(T)": -0.7}, "agreement": "They agree on its sign, and span 0.18 eV (31% of ωB97M-V's).", "of_which_eV": {"zero-point": -0.13, "spin–orbit": -0.02}, "dissociation_energy_of_IrBr(CO)3⁻_into_these_in_ωB97M-V_eV": 1.0}, {"ion pair": "e⁻ + IrBr(CO)3 → IrBr(CO)2⁻ + CO⁺ + e⁻", "eV": {"ωB97M-V": 13.63, "PBE0-D3(BJ)": 13.45, "r²SCAN-D4": 13.23, "B2GP-PLYP-D3(BJ)": 13.37, "CCSD(T)": 13.3}, "agreement": "They agree on its sign, and span 0.40 eV (3% of ωB97M-V's).", "of_which_eV": {"zero-point": -0.13, "spin–orbit": -0.02}}]}], "notes": ["In ωB97M-V the lowest dissociative ionisation here is e⁻ + IrBr(CO)3 → IrBr(CO)2⁺ + CO + 2 e⁻, at 10.65 eV. It's the lowest in the other methods too.", "In ωB97M-V the lowest dissociative attachment here is e⁻ + IrBr(CO)3 → IrBr(CO)2⁻ + CO, at -0.59 eV. It's the lowest in the other methods too."]}, "structures": [{"species": "IrBr(CO)3", "spin": "singlet", "spins_relaxed": ["singlet", "triplet"], "starts_relaxed": {"by the learned potential": 22, "by DFT": 11}, "in_ωB97X-D3(BJ)": {"parts": [{"part": "Ir", "count": 1, "Hirshfeld_charge_e": 0.01}, {"part": "Br", "count": 1, "distances_Å": {"Ir–Br": 2.454}, "Hirshfeld_charge_e": -0.24}, {"part": "CO", "count": 1, "distances_Å": {"Ir–C": 1.866}, "Hirshfeld_charge_e": 0.01}, {"part": "CO", "count": 2, "distances_Å": {"Ir–C": 1.946}, "Hirshfeld_charge_e": 0.11}], "angles_degrees": {"Br–Ir–C": [87, 180], "C–Ir–C": [93, 175]}, "zero_point_energy_eV": 0.722, "harmonic_wavenumbers_cm⁻¹": "44 78 80 85 100 250 362 371 430 476 501 514 540 592 604 2149 2194 2277", "atoms_Å": "Ir 0.000 0.000 0.000; Br -1.384 -0.284 -2.006; C 1.054 0.217 1.525; O 1.697 0.348 2.456; C 1.453 -0.835 -0.990; O 2.278 -1.322 -1.582; C -1.554 0.806 0.850; O -2.467 1.269 1.321"}}, {"species": "IrBr(CO)3⁺", "spin": "doublet", "⟨S²⟩_in_ωB97M-V": 0.76, "starts_relaxed": {"by the learned potential": 21, "by DFT": 6}, "in_ωB97X-D3(BJ)": {"parts": [{"part": "Ir", "count": 1, "Hirshfeld_charge_e": 0.27, "Hirshfeld_spin": 0.69}, {"part": "Br", "count": 1, "distances_Å": {"Ir–Br": 2.375}, "Hirshfeld_charge_e": 0.04, "Hirshfeld_spin": 0.27}, {"part": "CO", "count": 1, "distances_Å": {"Ir–C": 1.949}, "Hirshfeld_charge_e": 0.21, "Hirshfeld_spin": 0.04}, {"part": "CO", "count": 2, "distances_Å": {"Ir–C": 1.986}, "Hirshfeld_charge_e": 0.24, "Hirshfeld_spin": 0.0}], "angles_degrees": {"Br–Ir–C": [87, 156], "C–Ir–C": [93, 174]}, "zero_point_energy_eV": 0.721, "harmonic_wavenumbers_cm⁻¹": "59 86 91 93 97 281 334 358 416 417 421 441 534 541 562 2269 2289 2340", "atoms_Å": "Ir 0.000 0.000 0.000; Br -1.066 0.357 -2.092; C 1.158 0.430 1.507; O 1.843 0.752 2.335; C 1.470 -0.868 -1.015; O 2.279 -1.353 -1.614; C -1.580 0.865 0.836; O -2.483 1.353 1.278"}}, {"species": "IrBr(CO)3⁻", "spin": "doublet", "⟨S²⟩_in_ωB97M-V": 0.76, "starts_relaxed": {"by the learned potential": 18, "by DFT": 6}, "in_ωB97X-D3(BJ)": {"parts": [{"part": "Ir", "count": 1, "Hirshfeld_charge_e": -0.11, "Hirshfeld_spin": 0.26}, {"part": "Br", "count": 1, "distances_Å": {"Ir–Br": 2.554}, "Hirshfeld_charge_e": -0.4, "Hirshfeld_spin": 0.08}, {"part": "CO", "count": 1, "distances_Å": {"Ir–C": 1.843}, "Hirshfeld_charge_e": -0.17, "Hirshfeld_spin": 0.16}, {"part": "CO", "count": 2, "distances_Å": {"Ir–C": 1.916}, "Hirshfeld_charge_e": -0.16, "Hirshfeld_spin": 0.25}], "angles_degrees": {"Br–Ir–C": [90, 158], "C–Ir–C": [94, 158]}, "zero_point_energy_eV": 0.679, "harmonic_wavenumbers_cm⁻¹": "18 73 74 83 92 200 370 418 433 435 488 509 536 541 583 1997 2003 2095", "atoms_Å": "Ir 0.000 0.000 0.000; Br -1.222 0.210 -2.233; C 1.111 0.472 1.392; O 1.795 0.719 2.293; C 1.285 -1.154 -0.830; O 2.103 -1.795 -1.329; C -1.604 0.514 0.913; O -2.540 0.885 1.475"}}], "run_times": ["search over shapes, conformers and spins, with the learned potential OrbMol-v2, 2 runs (6 to 8 atoms): 19 to 27 s each on 4 vCPUs (AMD EPYC).", "ωB97X-D3(BJ) relaxations of a neutral species, with its vibrations, and its single points in four functionals and with spin–orbit coupling, and its ions at that structure, its Hartree–Fock orbitals and its dipole in small fields, in PySCF, 3 runs (6 to 8 atoms): 1,010 to 3,263 s each on 8 vCPUs (AMD EPYC, Intel Xeon).", "CCSD(T) in a quadruple-zeta basis, in PySCF, 12 runs (7 to 8 atoms): 336 to 10,644 s each on 32 vCPUs (AMD EPYC, Intel Xeon).", "search over the ions' shapes, conformers and spins, with the learned potential OrbMol-v2, 3 runs (6 to 8 atoms): 29 to 40 s each on 4 vCPUs (AMD EPYC).", "ωB97X-D3(BJ) relaxations of a cation, with its vibrations, and its single points in four functionals and with spin–orbit coupling, in PySCF, 3 runs (6 to 8 atoms): 483 to 2,384 s each on 8 vCPUs (AMD EPYC).", "ωB97X-D3(BJ) relaxations of an anion, with its vibrations, and its single points in four functionals and with spin–orbit coupling, in PySCF, 3 runs (6 to 8 atoms): 728 to 2,466 s each on 8 vCPUs (AMD EPYC, Intel Xeon).", "ωB97X-D3(BJ) relaxations of a neutral species, with its vibrations, and its single points in four functionals and with spin–orbit coupling, and its ions at that structure, its Hartree–Fock orbitals and its dipole in small fields, in PySCF, 2 runs (1 to 2 atoms): 18 to 21 s each on 4 vCPUs (AMD EPYC).", "CCSD(T) in a quadruple-zeta basis, in PySCF, 5 runs (1 to 2 atoms): 7 to 16 s each on 4 vCPUs (AMD EPYC).", "ωB97X-D3(BJ) relaxations of a cation, with its vibrations, and its single points in four functionals and with spin–orbit coupling, in PySCF, 2 runs (1 to 2 atoms): 17 to 26 s each on 4 vCPUs (AMD EPYC).", "ωB97X-D3(BJ) relaxations of an anion, with its vibrations, and its single points in four functionals and with spin–orbit coupling, in PySCF (1 atoms): 22 s on 4 vCPUs (AMD EPYC).", "CCSD(T) in a quadruple-zeta basis, in PySCF, 6 runs (6 atoms): 294 to 2,154 s each on 16 vCPUs (AMD EPYC, Intel Xeon).", "ωB97X-D3(BJ) relaxations of an anion, in PySCF (2 atoms): 14 s on 4 vCPUs (AMD EPYC)."]}